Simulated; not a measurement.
{"formula": "La2CuAu3", "space_group": "Fmmm", "property": "electric field gradients and quadrupole couplings", "method": {"name": "r²SCAN", "program": "dft", "known_error": "These runs use's own PAW data, which differ from the ground state's."}, "notes": ["The gradients are for atoms at rest. Vzz is the tensor's principal value of largest size. A coupling is the size of eQVzz/h, for the isotope's tabulated quadrupole moment Q (Stone, IAEA, INDC(NDS)-0833, 2021). A site's number counts its element's sites in the structure's order.", "Spin–orbit coupling is left out, which can move the gradients at and beside Au. In our tests it moved some heavy elements' by next to nothing, and Bi's in Bi₂Se₃ by over half."], "caution": "Some of these results are doubtful; see the notes after them.", "values": {"sites": {"La1": {"Vzz_1e21_V_per_m2": -1.08, "asymmetry": 0.61, "isotope": "139La", "quadrupole_coupling_size_MHz": 5.4, "highest_NQR_line_MHz": 1.11}, "La2": {"Vzz_1e21_V_per_m2": -1.74, "asymmetry": 0.85, "isotope": "139La", "quadrupole_coupling_size_MHz": 8.64, "highest_NQR_line_MHz": 1.71}, "Cu": {"Vzz_1e21_V_per_m2": 7.32, "asymmetry": 0.02, "isotope": "63Cu", "quadrupole_coupling_size_MHz": 38.9, "highest_NQR_line_MHz": 19.5}, "Au1": {"Vzz_1e21_V_per_m2": 33.4, "asymmetry": 0.08, "Vzz_axis": "along a", "isotope": "197Au", "quadrupole_coupling_size_MHz": 441, "highest_NQR_line_MHz": 221}, "Au2": {"Vzz_1e21_V_per_m2": 32.8, "asymmetry": 0.07, "Vzz_axis": "along a", "isotope": "197Au", "quadrupole_coupling_size_MHz": 434, "highest_NQR_line_MHz": 217}}}, "structure": {"cell": {"a": 7.581, "b": 9.258, "c": 16.062}, "sites": [["La", "8f", 0.25, 0.25, 0.25], ["La", "8g", 0.2475, 0, 0], ["Cu", "8i", 0, 0, 0.333], ["Au", "8i", 0, 0, 0.1731], ["Au", "16m", 0, 0.2385, 0.4134]], "relaxed_in": "r²SCAN", "starting_structure": "a calculated one from the Alexandria database"}, "ground_state": {"method": "r²SCAN", "program": "dft", "energy_above_hull_meV_per_atom": 0, "magnetic_order": "none"}, "notes_on_the_results": {"notes": ["By Löwdin's projections in the DFT code, Au1's d orbitals hold 9.65 electrons, and dxy + dx²−y² − (dxz + dyz)/2 − dz² is −0.02, with z along the axis of Vzz; Au2's d orbitals hold 9.65 electrons, and dxy + dx²−y² − (dxz + dyz)/2 − dz² is −0.02, with z along the axis of Vzz. These counts move charge from anions to cations, so they compare only between sites with like neighbours, and to about 0.03 electron. A positive imbalance makes Vzz more positive, but uneven p orbitals, which aren't counted, often outweigh it.", "The gradient at Au1 and Au2 is less sure than the known error says. Those of linear gold(I) were 11 to 38% too small, and those of square-planar gold(III) up to 1.9 mm/s off, most of all where the measured one is near zero.", "At La1, La2 and Cu, a coarser mesh of k-points may change the gradient by up to a quarter, or by 0.04 × 10²¹ V/m² where it is small.", "Where the asymmetry is near 1, Vzz's sign and axis say little."]}, "run_times": {"this_property": ["r²SCAN single point with electric field gradients (12 atoms, 720 k-points): 6.8 min on 4 vCPUs (Intel Xeon).", "r²SCAN single point with electric field gradients on a coarser k-mesh as a check (12 atoms, 297 k-points): 66 s on 4 vCPUs (Intel Xeon).", "r²SCAN single point (12 atoms, 297 k-points): 93 s on 4 vCPUs (Intel Xeon).", "Together these used 38 vCPU-minutes."]}}